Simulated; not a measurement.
{"formula": "Ni3SnS4", "space_group": "C2", "property": "Bader charges", "method": {"name": "r²SCAN, with Bader's analysis of the density", "program": "our DFT code", "known_error": "In our tests on over 100 crystals, our DFT code's and VASP's mean charges of an element differed by 0.01 e in the median, and by about 0.3 e at most, in perchlorates, where our DFT code's match a calculation with all the electrons."}, "notes": ["A Bader charge is not an oxidation state: in a salt it's usually smaller, and in an alloy it also counts how the atoms share the space.", "Our own script averages the atoms' charges, and gives any maximum of the density on a bond between two like atoms of a non-metal or metalloid to those atoms.", "Electrons between the atoms, as in an electride, count as an atom's unless the density has a maximum there.", "The values leave out spin–orbit coupling."], "caution": "The crystal's structure or ground state is in some doubt; see the notes after the results.", "structure": {"cell": {"a": 11.624, "b": 5.326, "c": 5.236, "beta": 116.05}, "sites": [["Ni", "2a", 0, 0, 0], ["Ni", "4c", 0.2389, 0.0097, 0.7422], ["Sn", "2b", 0, 0.5023, 0.5], ["S", "4c", 0.135, 0.7664, 0.9124], ["S", "4c", 0.1358, 0.2397, 0.3514]], "relaxed_in": "r²SCAN", "starting_structure": "a calculated one from the Open Quantum Materials Database"}, "values": {"mean_charges_e": {"Ni": 0.58, "Sn": 1.41, "S": -0.79}, "mean_basin_volumes_Å3": {"Ni": 12.8, "Sn": 18.9, "S": 22.1}}, "ground_state": {"method": "r²SCAN", "program": "our DFT code", "energy_above_hull_meV_per_atom": 92, "magnetic_order": "antiferromagnetic", "kind_of_order_is_decided_in_this_method": false}, "notes_on_the_results": {"notes": ["The remaining notes are on the crystal's structure and ground state.", "The crystal's relaxation began in space group I-42m with 8 atoms in the primitive cell, and didn't keep that symmetry.", "The magnetic order is undecided, since the lowest states are too close to rank with confidence. DFT often gives a metal weak moments that the real one lacks, so this one's may not be real.", "The ground state's bands, in r²SCAN, touch or overlap only slightly, and that functional can close a real gap."]}, "run_times": {"this_property": ["Our DFT code, r²SCAN single point with Bader charges (16 atoms, 300 k-points, spin-polarised): 80 s on 16 vCPUs (AMD EPYC)."]}}